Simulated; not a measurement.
{"formula": "C30H28N2O14Zn3", "space_group": "P-1", "property": "spin–orbit splittings at the band edges", "method": {"name": "r²SCAN with spin–orbit coupling", "program": "dft", "known_error": "In our tests on 11 semiconductors with no atom heavier than tellurium, r²SCAN's split-off energies were typically 5% under the measured ones (in Carrier and Wei, arXiv:cond-mat/0403409), while its gaps are usually too narrow, and its spin splittings have had only one test against measurement (Sakano et al., arXiv:1205.3005)."}, "notes": ["The bands, and so the gap, were made self-consistent with spin–orbit coupling, with no atom moved.", "The crystal has an inversion, which with time reversal keeps every level twofold, so no band's spins are split.", "Coordinates of k are in the reciprocal axes of the conventional cell.", "The remaining notes are on the crystal's structure and ground state.", "The gap in r²SCAN+rVV10 is typically 20 to 30% too narrow, by our tests."], "values": {"r²SCAN_gap_without_the_coupling_eV": 2.66, "r²SCAN_gap_with_the_coupling_eV": 2.66, "valence_top_at": "Γ", "conduction_bottom_at": "zone-boundary point k = (0, 0, 0.5)", "valence_spin_splitting_meV": 0, "valence_spin_splitting_coefficient_α_eV_Å": 0, "conduction_spin_splitting_meV": 0, "conduction_spin_splitting_coefficient_α_eV_Å": 0}, "structure": {"cell": {"a": 8.074, "b": 9.762, "c": 11.352, "alpha": 107.94, "beta": 91.18, "gamma": 114.52}, "sites": [["N", "2i", 0.1783, 0.6035, 0.1887], ["H", "2i", 0.0592, 0.4674, 0.3007], ["H", "2i", 0.0961, 0.4621, 0.7963], ["H", "2i", 0.135, 0.3124, 0.9305], ["H", "2i", 0.1666, 0.947, 0.3235], ["H", "2i", 0.1836, 0.4025, 0.5517], ["H", "2i", 0.2149, 0.4121, 0.213], ["H", "2i", 0.2574, 0.9319, 0.5297], ["H", "2i", 0.3021, 0.5909, 0.3474], ["H", "2i", 0.2635, 0.228, 0.374], ["H", "2i", 0.2933, 0.18, 0.1495], ["H", "2i", 0.3642, 0.1927, 0.0294], ["H", "2i", 0.3966, 0.2808, 0.8837], ["H", "2i", 0.44, 0.2831, 0.7332], ["H", "2i", 0.4689, 0.5343, 0.1379], ["Zn", "1a", 0, 0, 0], ["Zn", "2i", 0.3556, 0.9069, 0.8753], ["C", "2i", -0.0033, 0.6884, 0.0901], ["C", "2i", 0.0158, 0.606, 0.1635], ["C", "2i", 0.0518, 0.993, 0.6149], ["C", "2i", 0.0933, 0.9681, 0.4009], ["C", "2i", 0.1056, 0.9818, 0.7374], ["C", "2i", 0.1449, 0.9613, 0.5153], ["C", "2i", 0.1483, 0.7746, 0.0422], ["C", "2i", 0.1899, 0.5128, 0.2678], ["C", "2i", 0.3194, 0.7701, 0.0693], ["C", "2i", 0.3303, 0.6804, 0.1409], ["C", "2i", 0.3217, 0.4442, 0.5289], ["C", "2i", 0.3657, 0.3471, 0.4303], ["C", "2i", 0.4123, 0.7067, 0.7037], ["C", "2i", 0.4565, 0.5983, 0.5989], ["C", "2i", 0.5003, 0.3387, 0.8331], ["O", "2i", 0.0008, 0.9883, 0.8176], ["O", "2i", 0.141, 0.8564, 0.9724], ["O", "2i", 0.2524, 0.9675, 0.7502], ["O", "2i", 0.2638, 0.2013, 0.0749], ["O", "2i", 0.2559, 0.6573, 0.7355], ["O", "2i", 0.4609, 0.8516, 0.0211], ["O", "2i", 0.4633, 0.1502, 0.2399]], "relaxed_in": "r²SCAN+rVV10", "starting_structure": "a measured one from the Crystallography Open Database"}, "ground_state": {"method": "r²SCAN+rVV10", "program": "dft", "energy_above_hull_meV_per_atom": 156, "magnetic_order": "none"}, "notes_on_the_results": {"notes": ["Without the coupling, neither edge is a threefold level that lies clear of the other bands, so no split-off energy is given."]}, "run_times": {"this_property": ["r²SCAN single point, 2 runs (77 atoms): 10 s (18 k-points) and 23 s (60 k-points) on 16 vCPUs (AMD EPYC).", "r²SCAN single point with band energies, 2 runs (77 atoms, 18 k-points): 17 s (bands at 17 k-points) and 33 s (bands at 69 k-points) on 16 vCPUs (AMD EPYC).", "r²SCAN+SOC single point with band energies (77 atoms, 18 k-points, with a search for the band edges over many further k-points): 45 s on 16 vCPUs (AMD EPYC).", "Together these used 34 vCPU-minutes."]}}